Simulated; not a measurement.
{"formula": "SrPd4SnAs2", "space_group": "P4/mmm", "property": "optical response and colour of a metal", "method": {"name": "r²SCAN", "program": "dft", "known_error": "In our tests on 21 metals, its reflectance near 633 nm missed the measured one by 4 percentage points in the median, but by 19 to 28 in copper, TiN and AuAl₂, and in an earlier test by 38 in VN."}, "notes": ["The spectrum is that of independent particles, without local fields or spin–orbit coupling. The free electrons' damping isn't calculated, but taken as 0.1 eV. The transitions between bands are smeared by 0.1 eV, and their lifetimes, which would smooth peaks and dips, are left out.", "A reflectance is a flat surface's at normal incidence, and the colour is that of its mirror reflection in daylight. They and ε are means over polarisations. The film is free-standing and has that mean ε, and the sunlight is AM1.5G. The sphere is far smaller than the wavelength, and a value for a range is a mean over photon energy.", "The lowest plasmon is taken as the first energy at which ε₁ rises through zero with an ε₂ under 2, or under 5 if that zero is sharp. The strongest peak of energy loss can lie far higher. Over 8 eV ε₁ often grazes zero, so the plasmon can be many eV wide, and another zero could have counted. Its energy hasn't been tested against measurement."], "values": {"unscreened_plasma_energy_of_free_electrons_eV": 4.59, "least_unscreened_plasma_energy_over_polarisations_eV": 3.85, "polarisation_of_plasmon_and_onset": "across c", "lowest_plasmon_eV": 13.36, "interband_onset_eV": null, "reflectance_percent": {"450 nm": 39, "550 nm": 50, "633 nm": 59, "650 nm": 58}, "permittivity_at_633_nm": {"ε1": -6.2, "ε2": 14}, "interband_ε2": {"0.5 eV": 38, "0.75 eV": 25, "1 eV": 34, "1.25 eV": 30, "1.5 eV": 17, "2 eV": 13, "3 eV": 8.3, "5 eV": 5.8}, "plasmonic_quality_−ε1/ε2_at_633_nm": 0.46, "colour_CIELAB": {"L*": 77, "a*": 5, "b*": 12, "C*": 14}, "sunlight_absorbed_by_an_opaque_piece_percent": 42, "daylight_through_a_10_nm_film_percent": 42, "width_of_hyperbolic_range_eV": 0.0, "absorption_of_a_small_sphere_in_water_um2_per_um3": {"400 to 700 nm": 25, "700 to 1350 nm": 6.9}, "mean_interband_ε2_from_800_to_2500_nm": 28}, "structure": {"cell": {"a": 4.399, "c": 8.106}, "sites": [["Sr", "1a", 0, 0, 0], ["Pd", "4i", 0, 0.5, 0.3103], ["Sn", "1b", 0, 0, 0.5], ["As", "2h", 0.5, 0.5, 0.1563]], "relaxed_in": "r²SCAN", "starting_structure": "a calculated one from the Alexandria database"}, "ground_state": {"method": "r²SCAN", "program": "dft", "energy_above_hull_meV_per_atom": 51, "magnetic_order": "none"}, "notes_on_the_results": {"notes": ["The free electrons' plasma energy is 4.59 eV (4.9 across c and 3.9 along c). The plasmon is given for light polarised across c, where the crystal conducts best. That polarisation's ε₁ first rises through zero at 2.37 eV, but with an ε₂ of 7.7 that is too damped to count as a plasmon. The lowest zero that is sharp, or has little loss, is the plasmon at 13.36 eV.", "Up to 8 eV, the mean ε₂ of the transitions between bands has a local peak of 37 at 1.1 eV. For light polarised across c, the ε₂ of the transitions between bands is already over 1 at 0.3 eV, the lowest energy that is looked at, so no onset is given. A clear window, in which it stays under 1 just above the plasmon, is looked for only where the plasmon lies under 5 eV.", "At 633 nm, by axis, ε is −3.7 + 14i across c and −11 + 12i along c. Depending on the polarisation, it reflects 54% across c and 68% along c, a contrast of 15 points by the unrounded values.", "The absorption of a small sphere of it in water has no strong, clear peak between 0.5 and 5 eV, but rises to 54 μm² per μm³ by 5 eV. The sphere's plasmon needs ε₁ near −3.5 and a small ε₂.", "From 2.38 eV to 3.98 eV, ε₁ is negative for one polarisation and positive for another, and that is the widest of several such stretches. But to count as hyperbolic it has to be larger in size than ε₂ in both, and no such range is 0.05 eV wide. Within that stretch it comes nearest at 2.84 eV, where ε is 2.2 + 8.7i across c and −2.6 + 7.1i along c."]}, "run_times": {"this_property": ["r²SCAN single point with independent-particle optics (8 atoms, 384 k-points, 192-point k-mesh for the optics, 137 bands, k·p interpolation between the k-points): 78 s on 4 vCPUs (AMD EPYC)."]}}